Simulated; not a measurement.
{"formula": "Li4AlCr3O8", "space_group": "P2/m", "property": "altermagnetism and spin splitting", "method": {"name": "r²SCAN+U (U = 1 eV on Cr)", "program": "dft", "known_error": "Its classing of a given order agreed with a second analysis for all 137 antiferromagnets in our tests, so it is as sure as the calculated order and structure."}, "notes": ["The remaining notes are on the crystal's structure and ground state.", "In our tests on oxides, the gap in r²SCAN with a U missed measured ones by 0.5 eV on average, and was about as often too wide as too narrow.", "r²SCAN+U can choose the wrong magnetic order, or give one to a crystal that really has none."], "values": {"is_altermagnet": false, "largest_spin_moment_within_a_sphere_μB": 2.41}, "structure": {"cell": {"a": 4.974, "b": 5.764, "c": 5.053, "beta": 109.14}, "sites": [["Li", "1a", 0, 0, 0], ["Li", "1b", 0, 0.5, 0], ["Li", "2j", 0.5, 0.2469, 0], ["Al", "1g", 0.5, 0, 0.5], ["Cr", "1h", 0.5, 0.5, 0.5], ["Cr", "2k", 0, 0.2475, 0.5], ["O", "2m", 0.2536, 0, 0.7217], ["O", "2n", 0.2396, 0.5, 0.7287], ["O", "4o", 0.2651, 0.241, 0.2778]], "relaxed_in": "r²SCAN+U (U = 1 eV on Cr)", "starting_structure": "a calculated one from the Materials Project"}, "ground_state": {"method": "r²SCAN+U", "program": "dft", "energy_above_hull_meV_per_atom": 2, "magnetic_order": "antiferromagnetic"}, "notes_on_the_results": {"notes": ["In the calculated order, spins are opposed in all of the Cr2–Cr2 pairs at 2.85 Å and in all of the Cr1–Cr2 pairs at 2.88 Å. An element's sites are numbered as they come in the structure. The real crystal's pattern can be another.", "It isn't an altermagnet, since a translation takes one spin's atoms to the other's, which makes the two spins' bands the same at every k-point. None of the orders that were searched is one."]}}